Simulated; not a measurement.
{"formula": "SrIrSn2", "space_group": "Cmcm", "property": "optical response and colour of a metal", "method": {"name": "r²SCAN", "program": "dft", "known_error": "In our tests on 21 metals, its reflectance near 633 nm missed the measured one by 4 percentage points in the median, but by 19 to 28 in copper, TiN and AuAl₂, and in an earlier test by 38 in VN."}, "notes": ["The spectrum is that of independent particles, without local fields or spin–orbit coupling. The free electrons' damping isn't calculated, but taken as 0.1 eV. The transitions between bands are smeared by 0.1 eV, and their lifetimes, which would smooth peaks and dips, are left out.", "A reflectance is a flat surface's at normal incidence, and the colour is that of its mirror reflection in daylight. They and ε are means over polarisations. The film is free-standing and has that mean ε, and the sunlight is AM1.5G. The sphere is far smaller than the wavelength, and a value for a range is a mean over photon energy.", "The lowest plasmon is taken as the first energy at which ε₁ rises through zero with an ε₂ under 2, or under 5 if that zero is sharp. The strongest peak of energy loss can lie far higher. Over 8 eV ε₁ often grazes zero, so the plasmon can be many eV wide, and another zero could have counted. Its energy hasn't been tested against measurement."], "values": {"unscreened_plasma_energy_of_free_electrons_eV": 4.11, "least_unscreened_plasma_energy_over_polarisations_eV": 3.27, "polarisation_of_plasmon_and_onset": "along a", "lowest_plasmon_eV": 13.28, "interband_onset_eV": null, "reflectance_percent": {"450 nm": 42, "550 nm": 44, "633 nm": 45, "650 nm": 45}, "permittivity_at_633_nm": {"ε1": 2.3, "ε2": 14}, "interband_ε2": {"0.5 eV": 36, "0.75 eV": 20, "1 eV": 24, "1.25 eV": 20, "1.5 eV": 14, "2 eV": 13, "3 eV": 12, "5 eV": 7.4}, "colour_CIELAB": {"L*": 72, "a*": 0, "b*": 2, "C*": 2}, "sunlight_absorbed_by_an_opaque_piece_percent": 49, "daylight_through_a_10_nm_film_percent": 34, "width_of_hyperbolic_range_eV": 0.0, "absorption_of_a_small_sphere_in_water_um2_per_um3": {"400 to 700 nm": 18, "700 to 1350 nm": 8.2}, "mean_interband_ε2_from_800_to_2500_nm": 21}, "structure": {"cell": {"a": 4.369, "b": 11.645, "c": 7.658}, "sites": [["Sr", "4c", 0, 0.0599, 0.25], ["Ir", "4c", 0, 0.7849, 0.25], ["Sn", "8f", 0, 0.344, 0.0501]], "relaxed_in": "r²SCAN", "starting_structure": "a calculated one from the Alexandria database"}, "ground_state": {"method": "r²SCAN", "program": "dft", "energy_above_hull_meV_per_atom": 0, "magnetic_order": "none"}, "notes_on_the_results": {"notes": ["The free electrons' plasma energy is 4.11 eV (4.6 along a, 3.3 along b and 4.3 along c). The plasmon is given for light polarised along a, where the crystal conducts best. That polarisation's ε₁ first rises through zero at 1.44 eV, but with an ε₂ of 14 that is too damped to count as a plasmon. The lowest zero that is sharp, or has little loss, is the plasmon at 13.28 eV.", "For light polarised along a, the ε₂ of the transitions between bands is already over 1 at 0.3 eV, the lowest energy that is looked at, so no onset is given. A clear window, in which it stays under 1 just above the plasmon, is looked for only where the plasmon lies under 5 eV.", "At 633 nm, by axis, ε is −0.15 + 14i along a, 1.9 + 14i along b and 5.0 + 13i along c. Depending on the polarisation, it reflects 48% along a, 45% along b and 41% along c, a contrast of 7 points.", "The absorption of a small sphere of it in water has no strong, clear peak between 0.5 and 5 eV, but rises to 60 μm² per μm³ by 5 eV. The sphere's plasmon needs ε₁ near −3.5 and a small ε₂.", "From 3.46 eV to 6.18 eV, ε₁ is negative for one polarisation and positive for another, and that is the widest of several such stretches. But to count as hyperbolic it has to be larger in size than ε₂ in both, and no such range is 0.05 eV wide. Within that stretch it comes nearest at 4.88 eV, where ε is 0.07 + 8.4i along a, 2.4 + 6.3i along b and −2.8 + 7.3i along c."]}, "run_times": {"this_property": ["r²SCAN single point with independent-particle optics (8 atoms, 320 k-points, 80-point k-mesh for the optics, 132 bands, k·p interpolation between the k-points): 90 s on 4 vCPUs (AMD EPYC)."]}}